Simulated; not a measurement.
{"formula": "LiCrP2S6", "space_group": "C2/c", "property": "one free layer's structure and bands, and the energy to peel it off the crystal", "method": {"name": "r²SCAN+rVV10, with HSE06 for the gap that is marked so", "program": "dft", "known_error": "Layers with moments or a Hubbard U are all but untested against measurement, and in our tests of r²SCAN+rVV10 on others its exfoliation energies lay within the wide scatter of measurements for three crystals and 35% under the one measurement for a fourth, the gaps of 11 monolayers were on average a fifth narrower than tunnelling spectra give on a substrate (which itself narrows them), and the ionisation energies of three dichalcogenides were within 0.15 eV of the usual values on a substrate, so that with the narrow gaps their affinities came out 0.4 to 0.6 eV too large, while wide-gap BN's ionisation energy was 1.5 eV too small. Those tests were all without HSE06."}, "notes": ["The gap is called direct or indirect in the zone of the layer's magnetic cell.", "Here k is in the reciprocal vectors of the layer's cell.", "The layer's values leave out spin–orbit coupling.", "The free layer keeps the order of spins that it has within the crystal, and no other was tried.", "The shortest contact between the crystal's layers is S–S.", "The layer was relaxed with about 14 Å of vacuum between its images, keeping its symmetry, and wasn't tested for distortions or unstable vibrations. Its cell is converged to about 0.3% by its stress, with any steps made between relaxations in fixed cells.", "The space group and the ground state are the bulk crystal's, as are the sizes of the errors in the later notes, though their warnings about the method hold for the layer too.", "The remaining notes are on the crystal's structure and ground state.", "Without a U, the gap in r²SCAN+rVV10 of a compound with moments on an open d shell can be several times too narrow.", "r²SCAN+rVV10 can choose the wrong magnetic order, or give one to a crystal that really has none."], "caution": "Some of these results are doubtful; see the notes after them.", "values": {"exfoliation_energy_meV_per_Å2": 14.8, "exfoliation_energy_meV_per_atom": 52, "layer_band_gap_eV": 2.5, "layer_gap_is_direct": null, "layer_least_direct_gap_eV": 2.53, "layer_least_direct_gap_at": "k = (0.5, −0.5)", "layer_band_gap_hse06_eV": 3.32, "layer_ionisation_energy_eV": 6.73, "layer_electron_affinity_eV": 4.22, "layer_magnetic_order": "antiferromagnetic", "layer_thickness_between_outermost_nuclei_Å": 2.95, "layer_strain_when_freed_percent": 0.0, "layer_spacing_in_the_crystal_Å": 5.83, "shortest_contact_between_layers_Å": 3.6}, "structure": {"free_layer": {"layer_group_in_its_standard_setting": "c211", "cell": {"a": 6.181, "b": 11.406, "gamma": 96.3}, "columns": ["element", "x", "y", "height_Å", "moment_within_its_sphere_μB"], "atoms": [["Li", 0.2213, 0.4071, 0.001, 0.0], ["Li", 0.7213, 0.9071, 0.001, 0.0], ["Cr", 0.178, 0.726, -0.001, 2.75], ["Cr", 0.678, 0.226, -0.001, -2.75], ["P", 0.1164, 0.1412, -0.367, -0.01], ["P", 0.6164, 0.6412, -0.367, 0.01], ["P", 0.27, 0.9876, 0.368, 0.0], ["P", 0.77, 0.4876, 0.368, 0.0], ["S", 0.3481, 0.5915, -1.474, -0.02], ["S", 0.8481, 0.0915, -1.474, 0.02], ["S", 0.3606, 0.2309, -1.431, 0.01], ["S", 0.8606, 0.7309, -1.431, -0.01], ["S", 0.342, 0.8949, -1.278, -0.02], ["S", 0.842, 0.3949, -1.278, 0.02], ["S", 0.0134, 0.2235, 1.279, 0.02], ["S", 0.5134, 0.7235, 1.279, -0.02], ["S", 0.0267, 0.5649, 1.431, -0.02], ["S", 0.5267, 0.0649, 1.431, 0.02], ["S", 0.0612, 0.8783, 1.474, -0.01], ["S", 0.5612, 0.3783, 1.474, 0.01]], "relaxed_in": "r²SCAN+rVV10"}, "bulk_crystal": {"cell": {"a": 6.778, "b": 10.339, "c": 11.69, "beta": 94.69}, "sites": [["Li", "4e", 0, 0.1508, 0.25], ["Cr", "4e", 0, 0.5126, 0.25], ["P", "8f", 0.1492, 0.1638, 0.7188], ["S", "8f", 0.149, 0.3309, 0.6274], ["S", "8f", 0.1559, 0.3453, 0.1396], ["S", "8f", 0.1947, 0.0043, 0.6241]], "relaxed_in": "r²SCAN+rVV10", "starting_structure": "a guess, made by putting other elements into another crystal's structure, and relaxing or resizing it with learned potentials"}}, "ground_state": {"method": "r²SCAN+rVV10", "program": "dft", "energy_above_hull_meV_per_atom": 0, "magnetic_order": "antiferromagnetic"}, "notes_on_the_results": {"notes": ["The layer's gap comes out indirect, with its valence top at Γ and its conduction bottom at k = (0.5, −0.5), but by under 0.1 eV, too little for the method to settle.", "In HSE06, by the DFT code, at the same positions and without spin–orbit coupling, the layer's gap is 3.32 eV. The crystal's gap in HSE06 is 3.04 eV.", "The cell given is the layer's magnetic one, with 2 times the area of its chemical cell."]}, "run_times": {"this_property": ["r²SCAN+rVV10 single point, 21 runs (spin-polarised): from 14 s (20 atoms, 8 k-points, cell with vacuum) to 35 s (40 atoms, 24 k-points) on 16 vCPUs (AMD EPYC), summing to 8.3 min.", "r²SCAN+rVV10 relaxation in a fixed cell, 4 runs (20 atoms, 8 k-points, spin-polarised, cell with vacuum, 5 steps): 13 to 24 s each on 16 vCPUs (AMD EPYC), summing to 76 s.", "r²SCAN+rVV10 single point with band energies, 2 runs (20 atoms, 8 k-points, spin-polarised, cell with vacuum): 60 s (bands at 46 k-points) and 80 s (bands at 51 k-points) on 16 vCPUs (AMD EPYC).", "HSE06 single point with band energies, 2 runs (spin-polarised): 30 s (20 atoms, 6 k-points, bands at 3 k-points, cell with vacuum) and 49 s (40 atoms, 8 k-points, bands at 2 k-points) on 32 vCPUs (AMD EPYC).", "Together these used 3.9 vCPU-hours."]}}